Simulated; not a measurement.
{"formula": "YMgNi2Ga2", "space_group": "P-3m1", "property": "electric field gradients and quadrupole couplings", "method": {"name": "r²SCAN", "program": "our DFT code", "known_error": "In our tests on 74 crystals, 83 quadrupole couplings of various elements lay typically 10% from the measured ones, and within 25% four times in five, though small ones can be far off."}, "notes": ["The gradients are for atoms at rest. Vzz is the tensor's principal value of largest size. A coupling is the size of eQVzz/h, for the isotope's tabulated quadrupole moment Q (Stone, IAEA, INDC(NDS)-0833, 2021).", "The gradient at Ni is less sure than the known error says. In our repeats of gradients over 0.3 × 10²¹ V/m² that passed our other checks, our DFT code's and VASP's sizes differed by over a quarter at 17 of 48 sites of Ni and 12 of 44 of Ir, against 4% of all others."], "caution": "Some of these results are doubtful; see the notes after them.", "values": {"sites": {"Y": {"Vzz_1e21_V_per_m2": -3.76, "asymmetry": 0.0}, "Mg": {"Vzz_1e21_V_per_m2": 0.67, "asymmetry": 0.0, "isotope": "25Mg", "quadrupole_coupling_size_MHz": 3.22, "highest_NQR_line_MHz": 0.965}, "Ni": {"Vzz_1e21_V_per_m2": 1.06, "asymmetry": 0.0, "isotope": "61Ni", "quadrupole_coupling_size_MHz": 4.16, "highest_NQR_line_MHz": 2.08}, "Ga": {"Vzz_1e21_V_per_m2": 5.06, "asymmetry": 0.0, "Vzz_axis": "along c (towards a neighbouring Ni)", "isotope": "69Ga", "quadrupole_coupling_size_MHz": 20.9, "highest_NQR_line_MHz": 10.5}}}, "structure": {"cell": {"a": 4.163, "c": 6.638}, "sites": [["Y", "1a", 0, 0, 0], ["Mg", "1b", 0, 0, 0.5], ["Ni", "2d", "1/3", "2/3", 0.3213], ["Ga", "2d", "1/3", "2/3", 0.71]], "relaxed_in": "r²SCAN", "starting_structure": "a calculated one from the Alexandria database"}, "ground_state": {"method": "r²SCAN", "program": "our DFT code", "energy_above_hull_meV_per_atom": 37, "magnetic_order": "none"}, "notes_on_the_results": {"notes": ["By Löwdin's projections, Ga's p orbital along the axis of Vzz holds 0.92 electrons, and the two across it 0.98 each on average. These counts move charge from anions to cations, so they compare only between sites with like neighbours, and to about 0.03 electron. In our tests an imbalance of under 0.2 electron followed the gradient poorly.", "At Y, Mg and Ni, a coarser mesh of k-points may change the gradient by up to a quarter, or by 0.04 × 10²¹ V/m² where it is small."]}, "run_times": {"this_property": ["Our DFT code, r²SCAN single point with electric field gradients (6 atoms, 5,200 k-points): 18 s on 16 vCPUs (AMD EPYC).", "Our DFT code, r²SCAN single point with electric field gradients (6 atoms, 2,250 k-points): 27 s on 4 vCPUs (AMD EPYC).", "Our DFT code, r²SCAN single point (6 atoms, 1,125 k-points): 21 s on 4 vCPUs (AMD EPYC).", "Together these used 8.0 vCPU-minutes."]}}